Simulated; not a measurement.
{"formula": "Ba2UN3", "space_group": "Cmme", "property": "altermagnetism and spin splitting", "method": {"name": "r²SCAN", "program": "dft", "known_error": "Its classing of a given order agreed with a second analysis for all 137 antiferromagnets in our tests, so it is as sure as the calculated order and structure."}, "notes": ["These values belong to the calculated collinear order, which may well not be the real one, and another order would have others.", "The values leave out spin–orbit coupling.", "The remaining notes are on the crystal's structure and ground state.", "A partly filled 5f shell has several states in r²SCAN, and a calculation can end in one that is up to 0.1 eV per atom above the lowest, with another gap and another ranking of the magnetic orders. In our tests against measurement, r²SCAN bound U₂N₃ too strongly, by 0.12 to 0.15 eV per atom, though it had UN's formation energy right.", "The moments on uranium are the spins alone, without the orbital moment, which opposes the spin and is usually as large or larger. The real moments on uranium, and their order, may be quite different, or they may vanish.", "r²SCAN puts the filled 5f levels of uranium too high and the empty ones too low, so the real gap may be much wider than r²SCAN's.", "The ground state's two gaps alone don't show whether spin–orbit coupling has inverted the bands.", "With spin–orbit coupling a gap in r²SCAN is usually too narrow, unless the bands are inverted, so it needn't be nearer the real one than the gap without.", "r²SCAN can choose the wrong magnetic order, or give one to a crystal that really has none."], "structure": {"cell": {"a": 6.174, "b": 13.693, "c": 6.047}, "sites": [["Ba", "8m", 0, 0.0981, 0.2392], ["U", "4g", 0, 0.25, 0.7507], ["N", "4e", 0.25, 0.25, 0], ["N", "8m", 0, 0.1061, 0.7305]], "relaxed_in": "r²SCAN", "starting_structure": "a calculated one from the Alexandria database"}, "values": {"is_altermagnet": false, "largest_spin_moment_within_a_sphere_μB": 0.31}, "ground_state": {"method": "r²SCAN", "program": "dft", "energy_above_hull_meV_per_atom": 37, "magnetic_order": "antiferromagnetic"}, "notes_on_the_results": {"notes": ["In the calculated order, spins are parallel out to 6.17 Å, and opposed in all of the U–U pairs at 7.48 Å and in all at 7.51 Å. The real crystal's pattern can be another.", "It isn't an altermagnet, since a translation takes one spin's atoms to the other's, which makes the two spins' bands the same at every k-point. None of the orders that were searched is one."]}}